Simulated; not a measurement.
{"formula": "La6Al2C", "space_group": "Fm-3m", "property": "Bader charges", "method": {"name": "r²SCAN, with Bader's analysis of the density", "program": "our DFT code", "known_error": "In our tests on over 100 crystals, our DFT code's and VASP's mean charges of an element differed by 0.01 e in the median, and by about 0.3 e at most, in perchlorates, where our DFT code's match a calculation with all the electrons."}, "notes": ["A Bader charge is not an oxidation state: in a salt it's usually smaller, and in an alloy it also counts how the atoms share the space.", "Our own script averages the atoms' charges, and gives any maximum of the density on a bond between two like atoms of a non-metal or metalloid to those atoms.", "Electrons between the atoms, as in an electride, count as an atom's unless the density has a maximum there."], "caution": "The crystal's structure or ground state is in some doubt; see the notes after the results.", "structure": {"cell": {"a": 10.198}, "sites": [["La", "24e", 0.2458, 0, 0], ["Al", "8c", 0.25, 0.25, 0.25], ["C", "4a", 0, 0, 0]], "relaxed_in": "r²SCAN", "starting_structure": "a calculated one from the Alexandria database"}, "values": {"mean_charges_e": {"La": 0.93, "Al": -1.76, "C": -1.93}, "mean_basin_volumes_Å3": {"La": 27.8, "Al": 40.9, "C": 15.2}, "electrons_outside_the_atoms_per_formula_unit": 0.11}, "ground_state": {"method": "r²SCAN", "program": "our DFT code", "energy_above_hull_meV_per_atom": 10, "magnetic_order": "ferromagnetic", "kind_of_order_is_decided_in_this_method": false}, "notes_on_the_results": {"notes": ["The density has maxima away from the nuclei, whose 0.11 electrons per formula unit belong to no atom.", "The remaining notes are on the crystal's structure and ground state.", "The magnetic order is undecided, since no order with opposed spins was tried. DFT often gives a metal weak moments that the real one lacks, so this one's may not be real."]}, "run_times": {"this_property": ["Our DFT code, r²SCAN single point with Bader charges (9 atoms, 7×7×7 k-mesh, spin-polarised): 31 s on 4 vCPUs (AMD EPYC)."]}}